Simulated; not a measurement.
{"formula": "RbHI", "space_group": "C2/m", "property": "effective masses", "method": {"name": "r²SCAN+rVV10 without spin–orbit coupling or phonons, as the bare bands' conductivity masses, averaged over each edge's carriers at 300 K", "program": "The DFT code and BoltzTraP2 26.3.1", "known_error": "In our tests against HSE06 with spin–orbit coupling, r²SCAN's mean masses were 8% off for the electrons of 12 semiconductors and 13% off for the holes of nine, which were mostly too light."}, "notes": ["A carrier's mass is the harmonic mean over directions.", "The distance to the next band is the least at one k-point, among the states within 0.1 eV of the edge.", "Spin–orbit coupling on its heavy atoms can change the masses markedly.", "The remaining notes are on the crystal's structure and ground state.", "The gap in r²SCAN+rVV10 is typically 20 to 30% too narrow, by our tests.", "With spin–orbit coupling a gap in r²SCAN+rVV10 is usually too narrow, so it needn't be nearer the real one than the gap without."], "structure": {"cell": {"a": 9.024, "b": 6.983, "c": 7.295, "beta": 93.57}, "sites": [["Rb", "4i", 0.2097, 0, 0.2538], ["H", "4i", 0.4728, 0, 0.5369], ["I", "4i", 0.1902, 0, 0.7558]], "relaxed_in": "r²SCAN+rVV10", "starting_structure": "a calculated one from the Alexandria database"}, "values": {"electron_mass_mₑ": 0.81, "electron_masses_by_direction_mₑ": {"at 18° from the normal to the bc plane": 0.56, "along b": 0.73, "at 18° from c": 1.8}, "electron_density_of_states_mass_mₑ": 0.89, "effective_density_of_conduction_states_at_300_K_per_cm3": 2.1e+19, "conduction_bottom_at": "Γ", "distance_to_the_next_conduction_band_eV": 0.86, "hole_mass_mₑ": 2.2, "hole_masses_by_direction_mₑ": {"at 6° from the normal to the ab plane": 1.0, "along b": 4.8, "at 6° from a": 5.9}, "hole_density_of_states_mass_mₑ": 2.7, "effective_density_of_valence_states_at_300_K_per_cm3": 1.1e+20, "valence_top_at": "Γ", "distance_to_the_next_valence_band_eV": 0.05}, "ground_state": {"method": "r²SCAN+rVV10", "program": "dft", "energy_above_hull_meV_per_atom": 43, "magnetic_order": "none"}, "run_times": {"this_property": ["r²SCAN+rVV10 single point with band energies (6 atoms, 48 k-points, bands at 72 k-points): 15 s on 4 vCPUs (Intel Xeon).", "r²SCAN+rVV10 single point with band energies, 4 runs (6 atoms, 48 k-points): from 10 s (bands at 287 k-points) to 20 s (bands at 320 k-points) on 16 vCPUs (Intel Xeon), summing to 58 s.", "BoltzTraP2, band interpolation and Boltzmann transport (6 atoms, 6 bands, 589 irreducible k-points): 8 s on 4 vCPUs (AMD EPYC).", "Together these used 17 vCPU-minutes."]}}